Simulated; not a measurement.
{"formula": "YAg2BiS4", "space_group": "P2/m", "property": "dielectric response", "method": {"name": "r²SCAN perturbation theory, at 0 K", "program": "dft", "known_error": "In our tests of r²SCAN on salts of Pb or Bi, without spin–orbit coupling, the static permittivity was typically 17% from the measured one and up to 68% (12 crystals), and the electronic permittivity was typically 26% too low where it was over 10 (6 crystals)."}, "notes": ["The indices and the reflectance, at normal incidence, hold well below the gap and above the vibrations, and the polarisability is by Clausius and Mossotti's relation. A single permittivity is a mean over directions, and the single index and the reflectance follow from the mean electronic permittivity. The principal indices are listed lowest first, and the birefringence is their spread.", "Tensors have x along a and y in the plane of a and b, and a Born tensor is that of the atom at its site's listed position, with a row for each direction of the field. An element's sites are numbered in the structure's order.", "The listed frequencies are harmonic, at Γ and transverse, with each degenerate set given once. Stability away from Γ wasn't calculated.", "The remaining notes are on the crystal's structure and ground state.", "r²SCAN puts Cu's and Ag's filled d levels too high, so such a compound's gap is typically 0.6 to 1.1 eV too narrow, and can close.", "With spin–orbit coupling a gap in r²SCAN is usually too narrow, so it needn't be nearer the real one than the gap without."], "caution": "Some of these results are doubtful; see the notes after them.", "structure": {"cell": {"a": 6.665, "b": 4.013, "c": 6.997, "beta": 110.72}, "sites": [["Ag", "1a", 0, 0, 0], ["Ag", "1f", 0, 0.5, 0.5], ["Y", "1e", 0.5, 0.5, 0], ["Bi", "1g", 0.5, 0, 0.5], ["S", "2m", 0.2561, 0, 0.756], ["S", "2n", 0.2485, 0.5, 0.2413]], "relaxed_in": "r²SCAN", "starting_structure": "a calculated one from the Alexandria database"}, "values": {"static_permittivity": 47.9, "electronic_permittivity": 10.2, "ionic_permittivity": 37.7, "refractive_index": 3.2, "principal_refractive_indices": [2.99, 3.284, 3.315], "birefringence": 0.326, "reflectance_below_the_gap": 0.274, "electronic_polarisability_Å3_per_formula_unit": 31.5, "static_permittivity_tensor": [[35.2, 0, -12.1], [0, 63.4, 0], [-12.1, 0, 45.1]], "electronic_permittivity_tensor": [[9.08, 0, -0.48], [0, 11.0, 0], [-0.48, 0, 10.6]], "born_charges_e": [{"site": "Ag1", "mean": 1.8, "tensor": [[1.73, 0, 0.03], [0, 1.61, 0], [0.08, 0, 2.07]]}, {"site": "Ag2", "mean": 1.52, "tensor": [[1.8, 0, 0.06], [0, 1.58, 0], [0.02, 0, 1.19]]}, {"site": "Y", "mean": 3.75, "tensor": [[2.49, 0, -0.57], [0, 4.1, 0], [-0.52, 0, 4.65]]}, {"site": "Bi", "mean": 5.25, "tensor": [[3.88, 0, -0.9], [0, 6.47, 0], [-0.92, 0, 5.4]]}, {"site": "S1", "mean": -2.94, "tensor": [[-2.66, 0, 0.84], [0, -2.89, 0], [0.58, 0, -3.28]]}, {"site": "S2", "mean": -3.22, "tensor": [[-2.29, 0, -0.15], [0, -3.99, 0], [0.09, 0, -3.37]]}], "infrared_active_frequencies_cm-1": [34, 38, 46, 53, 57, 61, 61, 77, 125, 133, 145, 191, 192, 221, 235], "permittivity_that_each_adds": [0.04, 2.53, 4.17, 0.98, 2.91, 1.32, 6.05, 1.68, 4.33, 6.69, 4.4, 0.61, 0.88, 0.93, 0.17], "other_optical_frequencies_cm-1": [186, 189, 202, 202, 256, 275], "highest_polar_longitudinal_frequency_cm-1": 272}, "ground_state": {"method": "r²SCAN", "program": "dft", "energy_above_hull_meV_per_atom": 26, "magnetic_order": "none"}, "notes_on_the_results": {"notes": ["The k-mesh may be coarse for the vibrations. It wasn't refined further, since a small error in their forces would change the static permittivity by under 4%.", "Of the 37.7 that the ions add to the mean permittivity, 6.69 comes from the vibration at 133 cm⁻¹ (kinetic energy 76% S and 18% Y), 6.05 from that at 61 cm⁻¹ (60% Bi, 16% Y, 14% Ag and 10% S) and 4.40 from that at 145 cm⁻¹ (55% S and 44% Y). The lowest vibration that adds 0.1 or more is at 38 cm⁻¹ (89% Ag), and adds 2.53. The polar vibrations' mean frequency, weighted by what each adds and taken over inverse squares, is 68 cm⁻¹.", "The lowest optical vibration's kinetic energy is 74% Ag and 15% Bi, and the highest one's 100% S.", "With so narrow a gap the electronic permittivity can be far off.", "The structure's symmetry forbids piezoelectricity."]}, "run_times": {"this_property": ["r²SCAN DFPT Γ-point phonons, permittivity and Born charges with their ground state (8 atoms, 96 k-points, 462-point k-mesh for the density and further k-points of its own for the field's response): 1.9 min on 16 vCPUs (Intel Xeon)."]}}